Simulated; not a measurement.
{"formula": "Cu2MnGeTe4", "space_group": "I-42m", "property": "band gap", "method": {"name": "HSE06, without phonons or spin–orbit coupling", "program": "dft", "known_error": "In our tests on 44 magnetic insulators of 3d metals, HSE06 missed the measured gap, mostly an edge of absorption, by 0.7 eV on average, and was usually too wide."}, "notes": ["Whether the gap is direct is judged in the zone of the magnetic cell, which is twice as large as the crystal's primitive cell and folds its bands.", "Spin–orbit coupling, which is left out, may narrow this gap.", "In our tests on 257 tellurides, it took 0.2 eV off the gap in the median, and up to 0.6.", "HSE06 can hold up moments and open a false gap in a compound that is really a metal, as many with one d electron or a mixed valence are.", "HSE06 with spin–orbit coupling isn't set up here for magnets.", "The remaining notes are on the crystal's structure and ground state.", "The ground state's band edges weren't searched for again with spin–orbit coupling, so its gap with that may be too wide. The ground state's two gaps alone don't show whether spin–orbit coupling has inverted the bands.", "r²SCAN+rVV10 can choose the wrong magnetic order, or give one to a crystal that really has none."], "caution": "The crystal's structure or ground state is in some doubt; see the notes after the results.", "structure": {"cell": {"a": 6.079, "c": 11.873}, "sites": [["Cu", "4d", 0, 0.5, 0.25], ["Mn", "2a", 0, 0, 0], ["Ge", "2b", 0, 0, 0.5], ["Te", "8i", 0.2433, 0.2433, 0.3658]], "relaxed_in": "r²SCAN+rVV10", "starting_structure": "a calculated one from the Materials Project"}, "values": {"band_gap_eV": 0.8, "gap_type": "indirect", "least_direct_gap_eV": 0.85, "band_gap_with_spin_orbit_eV": null}, "ground_state": {"method": "r²SCAN+rVV10", "program": "dft", "energy_above_hull_meV_per_atom": 26, "band_gap_eV": 0.29, "band_gap_with_spin_orbit_eV": 0.17, "magnetic_order": "antiferromagnetic"}, "notes_on_the_results": {"notes": ["The remaining notes are on the crystal's structure and ground state.", "Calculated moments can open a gap as narrow as this crystal's in one that is really a metal, as r²SCAN's do in TaSe₂, though a real gap may also be wider."]}, "run_times": {"this_property": ["HSE06 single point with band energies, 2 runs (16 atoms, 25 k-points, bands at 5 k-points, spin-polarised): 96 s to 2.8 min each on 16 vCPUs (AMD EPYC).", "PBEsol+U single point, 2 runs (16 atoms, 9 k-points, spin-polarised): 14 s each on 4 vCPUs (AMD EPYC).", "PBEsol+U search for the lowest filling of the orbitals (16 atoms, 9 k-points, spin-polarised, light settings): 14 s on 4 vCPUs (AMD EPYC).", "HSE06 single point with band energies (16 atoms, 25 k-points, bands at 5 k-points, spin-polarised): 7.5 min on 32 vCPUs (AMD EPYC).", "Together these used 5.2 vCPU-hours."]}}